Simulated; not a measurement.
{"formula": "Sr2PdGe2", "space_group": "C2/m", "property": "plasma frequency and Fermi velocity", "method": {"name": "r²SCAN", "program": "The DFT code and BoltzTraP2 26.3.1", "known_error": "In our tests on 28 metals, its plasma frequencies missed the measured ones by 13% in the median and were mostly too high, most of all in the magnets Fe and FeSn, at 1.7 and 2.6 times the measured."}, "notes": ["BoltzTraP2 interpolated the bands from 5931 irreducible k-points. The sums over the Fermi surface are at 300 K, without spin–orbit coupling. The plasma frequency is Drude's, unscreened. All electrons are taken to have one mean free path λ, which isn't calculated. Correlations that make electrons heavier are left out."], "caution": "The crystal's structure or ground state is in some doubt; see the notes after the results.", "structure": {"cell": {"a": 11.534, "b": 4.453, "c": 12.025, "beta": 122.94}, "sites": [["Sr", "4i", 0.0605, 0, 0.3483], ["Sr", "4i", 0.2029, 0, 0.1034], ["Pd", "4i", 0.2437, 0, 0.682], ["Ge", "4i", 0.3765, 0, 0.4183], ["Ge", "4i", 0.5047, 0, 0.1104]], "relaxed_in": "r²SCAN", "starting_structure": "a calculated one from the Open Quantum Materials Database"}, "values": {"plasma_frequency_eV": 2.7, "rms_fermi_velocity_1e5_m_per_s": 3.83, "resistivity_times_mean_free_path_1e-16_ohm_m2": 29.1, "lowest_plasma_frequency_eV": 1.15, "highest_plasma_frequency_eV": 3.55, "resistivity_times_mean_free_path_along_best_axis_1e-16_ohm_m2": 17.8, "resistivity_times_mean_free_path_along_worst_axis_1e-16_ohm_m2": 108}, "ground_state": {"method": "r²SCAN", "program": "dft", "energy_above_hull_meV_per_atom": 33, "magnetic_order": "none"}, "notes_on_the_results": {"notes": ["The plasma frequency is 3.55 eV along b, 2.82 at 5° from [101] and 1.15 at 2° from [10−1], with a root mean square of 2.70. On their own k-mesh, these sums have 0.49 states per eV and atom at the Fermi level.", "The resistivity times λ is 17.8 × 10⁻¹⁶ Ω m² along b, 26.6 at 6° from [101] and 108 at 3° from [10−1], with a harmonic mean of 29.1.", "The remaining notes are on the crystal's structure and ground state.", "The crystal's relaxation moved far from the starting structure."]}, "run_times": {"this_property": ["r²SCAN single point with band energies, 12 runs (10 atoms, 200 k-points): from 18 s (bands at 112 k-points) to 2.0 min (bands at 1,483 k-points) on 16 vCPUs, summing to 11 min.", "BoltzTraP2, band interpolation and Boltzmann transport, 4 runs (10 atoms, 5 bands): from 3 s (112 irreducible k-points) to 11 s (1,713 irreducible k-points) on 4 vCPUs (AMD EPYC), summing to 22 s.", "BoltzTraP2, band interpolation and Boltzmann transport (10 atoms, 5 bands, 5,931 irreducible k-points): 84 s on 32 vCPUs (AMD EPYC).", "Together these used 3.7 vCPU-hours."]}}